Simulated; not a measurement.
{"formula": "Au3Sb2", "space_group": "P-3m1", "property": "Mössbauer parameters", "of": {"nucleus": "197Au"}, "method": {"name": "r²SCAN", "program": "dft", "known_error": "Those of linear gold(I) were 11 to 38% too small, and those of square-planar gold(III) up to 1.9 mm/s off, most of all where the measured one is near zero."}, "notes": ["Spin–orbit coupling is left out, which can move the gradients at and beside Au and Sb. In our tests it moved some heavy elements' by next to nothing, and Bi's in Bi₂Se₃ by over half.", "The line was fitted to shifts from −1.47 to +2.45 mm/s, so one outside that range may be further off."], "caution": "Some of these results are doubtful; see the notes after them.", "values": {"sites": {"Au1": {"isomer_shift_mm_per_s": null, "quadrupole_splitting_mm_per_s": -0.32, "Vzz_1e21_V_per_m2": -2.99, "asymmetry": 0, "Vzz_axis": "along c"}, "Au2": {"isomer_shift_mm_per_s": null, "quadrupole_splitting_mm_per_s": -0.11, "Vzz_1e21_V_per_m2": -1.08, "asymmetry": 0, "Vzz_axis": "along c"}}}, "structure": {"cell": {"a": 3.978, "c": 8.296}, "sites": [["Au", "1a", 0, 0, 0], ["Au", "2d", "1/3", "2/3", 0.4], ["Sb", "2d", "1/3", "2/3", 0.7927]], "relaxed_in": "r²SCAN", "starting_structure": "a calculated one from the Alexandria database"}, "ground_state": {"method": "r²SCAN", "program": "dft", "energy_above_hull_meV_per_atom": 79, "magnetic_order": "none"}, "notes_on_the_results": {"notes": ["The parameters are for atoms at rest. Velocities are for the γ ray of 77.3 keV. The splitting has the sign of eQVzz, for the ground level's tabulated quadrupole moment Q of +547 mb (Stone, IAEA, INDC(NDS)-0833, 2021). A site's number counts its element's sites in the structure's order.", "At Au1 the isomer shift comes out as +3.81 mm/s.", "At Au1, a coarser mesh of k-points changes the quadrupole splitting by 0.05 mm/s.", "At Au2 the isomer shift comes out as +2.46 mm/s.", "By Löwdin's projections in the DFT code, Au1's d orbitals hold 9.63 electrons, and dxy + dx²−y² − (dxz + dyz)/2 − dz² is +0.02, with z along the axis of Vzz; Au2's d orbitals hold 9.69 electrons, and dxy + dx²−y² − (dxz + dyz)/2 − dz² is +0.04, with z along the axis of Vzz. These counts move charge from anions to cations, so they compare only between sites with like neighbours, and to about 0.03 electron. A positive imbalance makes Vzz more positive, but uneven p orbitals, which aren't counted, often outweigh it.", "The isomer shift is against a source in Pt, from the density at the nucleus by a straight line that is fitted to the measured shifts of 12 sites. It misses those by nearly a fifth of their range, so the shift isn't given as a value.", "The remaining notes are on the crystal's structure and ground state.", "Another structure of this formula, one from Alexandria in space group Ibam, lies 23 meV per atom below the crystal."]}, "run_times": {"this_property": ["r²SCAN single point with electric field gradients (5 atoms, 4,320 k-points): 1.7 min on 4 vCPUs (Intel Xeon).", "r²SCAN single point with electric field gradients on a coarser k-mesh as a check (5 atoms, 1,944 k-points): 54 s on 4 vCPUs (Intel Xeon).", "r²SCAN single point (5 atoms, 882 k-points): 8 s on 4 vCPUs (AMD EPYC).", "Together these used 11 vCPU-minutes."]}}